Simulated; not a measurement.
{"formula": "BeAs2", "space_group": "C2/c", "property": "band gap's change with temperature", "method": {"name": "the non-adiabatic theory of Allen, Heine and Cardona, with r²SCAN's electrons and harmonic phonons from displaced atoms in a supercell, and a learned potential's thermal expansion", "program": "VASP 6.6.1, with our DFT code for the Born charges, the electronic permittivity and the expansion's effect on the gap; UPET 0.3.1 for the learned potentials; phonopy 4.13.0 to test the phonons; and our own scripts for the force constants, the longest polar waves, Fröhlich's estimate and the expansion", "known_error": "In our tests on tetrahedral group IV, III–V and II–VI semiconductors, 12 slopes near 300 K were typically 12% off measurement, mostly too gentle, and 15 zero-point shifts 40% off (most against the values in Miglio et al., arXiv:2011.12765), mostly too large in size, but other crystals may err far more: in LiH the method missed nearly all of the gap's measured fall from 0 to 300 K."}, "notes": ["Each shift, and each change of the cell, is from the static crystal, whose atoms are at rest. A band edge's shift is positive upward in energy. The edges' wave vectors are the ground state's, and a real or warm crystal may order its valleys otherwise. Excitons, spin–orbit coupling and the phonons' anharmonicity are left out.", "The thermal expansion is by the quasi-harmonic approximation to first order, in the learned potential PET-OMAD, on a structure that the potential relaxed and DFT didn't. Its strains are put on the cell that is given, and DFT gives their effect on the gap.", "Such potentials' expansions are typically 10 to 20% off measurement, and sometimes far more, and they often err on which axis expands more.", "The phonons were calculated in one supercell, of 48 atoms and with one wave vector for its electrons, and interpolated to a mesh of 10×10×10, with a correction for longer polar waves.", "Fröhlich's binding, αħω, is what the field of the polar phonons alone would give a carrier at its band edge, and is only for comparison. Its mass is the square of the mean of √m over directions and over the edge's bands, a polar phonon's energy from the edge.", "The gap at 300 K is the ground state's gap plus the shift, so it has that gap's error."], "caution": "Some of these results are doubtful; see the notes after them.", "values": {"slope_at_300_K_meV_per_K": -0.23, "zero_point_shift_meV": -61, "shift_at_300_K_meV": -103, "change_from_0_to_300_K_meV": -42, "band_gap_at_300_K_in_r²SCAN_eV": 0.53, "by_vibrations_at_a_fixed_lattice": {"slope_at_300_K_meV_per_K": -0.22, "zero_point_shift_meV": -57, "shift_at_300_K_meV": -96}, "by_thermal_expansion": {"slope_at_300_K_meV_per_K": -0.01, "zero_point_shift_meV": -4, "shift_at_300_K_meV": -6}, "valence_edge_at_a_fixed_lattice": {"at": "Γ", "slope_at_300_K_meV_per_K": 0.11, "zero_point_shift_meV": 30, "shift_at_300_K_meV": 52}, "conduction_edge_at_a_fixed_lattice": {"at": "Γ", "slope_at_300_K_meV_per_K": -0.1, "zero_point_shift_meV": -26, "shift_at_300_K_meV": -45}, "frohlich_coupling": {"hole": 0.016, "electron": 0.021}, "frohlich_binding_meV": {"hole": 1, "electron": 1}, "frohlich_mass_m_e": {"hole": 0.29, "electron": 0.49}, "mean_electronic_permittivity": 11.6, "mean_static_permittivity": 11.8, "mean_polar_phonon_meV": 53, "mean_phonon_meV": 36, "rms_displacement_along_one_axis_pm": {"Be": {"0 K": 6.6, "300 K": 9.0}, "As": {"0 K": 3.9, "300 K": 7.7}}, "volume_change_in_a_learned_potential_percent": {"0 K": 0.8, "300 K": 1.1}, "axes_change_at_300_K_in_a_learned_potential_percent": {"a": 0.4, "b": 0.39, "c": 0.3}}, "structure": {"cell": {"a": 10.694, "b": 10.692, "c": 8.369, "beta": 108.61}, "sites": [["Be", "8f", 0.0826, 0.1862, 0.0755], ["Be", "8f", 0.17, 0.4389, 0.4242], ["As", "4e", 0, 0.0746, 0.25], ["As", "4e", 0, 0.5503, 0.25], ["As", "8f", 0.0798, 0.3125, 0.5705], ["As", "8f", 0.1691, 0.0627, 0.9273], ["As", "8f", 0.2381, 0.3122, 0.2504]], "relaxed_in": "r²SCAN", "starting_structure": "a guess, made by putting other elements into another crystal's structure, and relaxing or resizing it with learned potentials"}, "ground_state": {"method": "r²SCAN", "program": "our DFT code", "energy_above_hull_meV_per_atom": 0, "band_gap_eV": 0.63, "magnetic_order": "none"}, "notes_on_the_results": {"notes": ["A second learned potential, PET-MAD, gives its own expansion, likewise of a structure that it relaxed, which moves the gap by −4 meV at 0 K and −5 meV at 300 K, with a slope of −0.010 meV/K.", "Halving that mesh moves the shifts at 0 and 300 K by 2 and 1 meV, and the slope by 0.00 meV/K.", "Another valley lies close to the conduction edge, and may shift differently.", "In VASP's runs for the vibrations, the gap between the wave vectors of the ground state's edges is 0.63 eV before any shift.", "The remaining notes are on the crystal's structure and ground state.", "At its size, the gap in r²SCAN is typically 20 to 40% too narrow, by our tests, and can be under half the real one."]}, "run_times": {"this_property": ["Our DFT code, r²SCAN DFPT permittivity and Born charges with their ground state (24 atoms, 100 k-points, further k-points of its own for the field's response): 4.5 min on 16 vCPUs (AMD EPYC).", "The learned potential PET-OMAD, relaxation, and quasi-harmonic phonons in supercells (24-atom unit cell): 1.9 min on 16 vCPUs (Intel Xeon).", "Our DFT code, r²SCAN single point, 7 runs (24 atoms, 100 k-points): 11 to 19 s each on 16 vCPUs (AMD EPYC), summing to 1.7 min.", "Our DFT code, r²SCAN single point with band energies, 10 runs (24 atoms, 48 k-points): from 9 s (bands at 10 k-points) to 24 s (bands at 50 k-points) on 16 vCPUs (AMD EPYC), summing to 2.8 min.", "The learned potential PET-MAD, relaxation, and quasi-harmonic phonons in supercells (24-atom unit cell): 3.4 min on 16 vCPUs (Intel Xeon)."]}}